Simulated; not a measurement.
{"material": "amorphous SiO₂/largely crystalline HfO₂ with an oxide layer of 50% Lu and 50% Pm", "family": "dipole layers between amorphous silica and largely crystalline hafnia", "design": {"dopant": "Lu", "codopant": "Pm", "share": 50}, "added_cations_1e14_per_cm2": {"Lu": 3.63, "Pm": 3.63}, "method": "Learned potentials made this structure. NEP89 quenched the two films, and PET-MAD relaxed them, and then, with every mass set to 25 u, melted the middle of the stack at 5000 K, held it at 3200 K for 4.5 ps, cooled it to 1400 K in 9 ps and then to 100 K, and relaxed it. r²SCAN in our DFT code at 500 eV (PAW, Γ point, dipole correction) then relaxed it for up to 12 steps, towards 0.12 eV/Å. Atoms tagged 0 stayed where the potentials put them, and those tagged 2 moved as one body. The undoped stacks' and crystalline oxides' values were calculated beforehand in our DFT code, with the same PAW files. A threshold shift is the vacuum step of a blank, which is the same stack with a layer of HfO₂, less this stack's. The learned potential is poor for open 4f shells, so it melted La in place of Pm, and only the DFT relaxation tells the two apart. There Pm is trivalent, with its 4f electrons held in the core, so their levels are left out of the gap.", "check_against_measurements": "This method missed its check: for six elements, differences between mean shifts were 0.32 V off, where 0.25 was allowed and predicting no change gives 0.44. That supports a large change's direction, and not its size. The other quantities are unchecked. No measured shift was compared for Lu. No measured shift was compared for Pm.", "limits": "There is no silicon channel, gate metal or fixed charge, and the layer was put at the interface by hand. The potentials have no explicit long-range electrostatics. PET-MAD's energies favour large dipoles more than r²SCAN's do, so it probably exaggerates differences between layers. The slab's free faces can set its gap. The melt's height is fixed by an assumed volume for each oxide, which the added thickness mostly repeats.", "note": "This is one small glass. Its step scatters from glass to glass by 0.6 to 1.2 V, depending on the layer, so only the mean of many is a prediction. A state's shares are as our DFT code divides it among the atoms, and another division would give other shares.", "caution": "Some of these results are doubtful; see the notes after them.", "zero_of_the_shifts": "The blank only adds HfO₂ to HfO₂, which should shift nothing, yet its vacuum step lies 0.26 ± 0.05 V from that of the stack with no layer, for an unknown cause. So the zero of these shifts is unsure by about that much, and those from the blank were mostly more negative than the measured ones.", "threshold_shift_of_all_cells_V": {"mean": -0.48, "standard_error": 0.073, "cells": 127, "mean_from_the_stack_with_no_layer": -0.215}, "r2SCAN": {"vacuum_step_hafnia_less_silica_eV": 0.241, "slab_gap_eV": 3.578, "highest_filled_state_shares": {"O": 0.95, "Si": 0.0, "Hf": 0.05, "Pm": 0.0, "Lu": 0.0}, "lowest_empty_state_shares": {"O": 0.68, "Si": 0.24, "Hf": 0.01, "Pm": 0.05, "Lu": 0.03}, "threshold_shift_V": -1.217, "largest_force_left_eV_per_angstrom": 0.059, "dopants": {"Lu": {"effective_coordination_number": 5.1, "oxygen_bond_angstrom": 2.193, "share_of_its_oxygens_on_Si": 0.5, "share_of_its_oxygens_on_Hf": 0.56}, "Pm": {"effective_coordination_number": 5.27, "oxygen_bond_angstrom": 2.378, "share_of_its_oxygens_on_Si": 0.23, "share_of_its_oxygens_on_Hf": 0.86}}, "Si_O_Si_bridges": 42, "oxygens_on_one_Si": 12, "O_O_bonds": 0}, "structure_from_the_learned_potentials": {"cell_angstrom": [10.5, 10.5, 29.0], "elements": "O O O O O O Si O Si Si Si O O O O O Si Si Si O O O O O O Si Si Si O O O Si O O O O Si O O O O Si O O O O Si Si O O Si Si O O Si O O O O O Si Si Si Si O O O Si O O O Si O O Hf O O Hf O Hf O O O Hf O Hf O O O O Hf O Hf Hf Hf Hf O O O O O O Hf O O O Hf O Hf O O O O Hf O O Hf Hf O O O Hf O O Hf O Hf O O O Hf Hf O O O Hf Hf O O O O Hf O O Pm Pm Pm O O O O O O O Lu O Pm Lu O Lu Lu O O O", "tags": "10111001101101000101001001100010000101111001000010001111001111100101010121112212222122111221211121121122211112112222121221122112211122122111222111111111111111111111", "positions_angstrom": [[8.019, 2.63, 9.796], [5.072, 6.774, 6.378], [5.275, 6.681, 9.967], [4.779, 9.417, 15.192], [0.6, 6.594, 10.048], [7.881, 7.636, 6.04], [1.552, 8.604, 6.383], [7.468, 7.944, 10.665], [4.016, 5.722, 9.728], [4.148, 9.952, 6.215], [7.59, 9.547, 10.852], [1.005, 8.467, 11.801], [2.979, 3.093, 6.285], [4.007, 0.266, 12.777], [3.766, 5.393, 8.107], [9.77, 1.144, 8.472], [4.413, 2.364, 6.516], [9.921, 6.188, 15.478], [8.202, 1.289, 8.876], [4.302, 4.285, 10.422], [1.189, 4.68, 7.867], [5.832, 3.13, 6.208], [0.538, 0.575, 12.398], [2.469, 7.542, 7.247], [9.342, 5.638, 5.319], [1.557, 6.992, 11.318], [4.943, 0.648, 11.494], [9.357, 4.074, 5.766], [6.7, 7.83, 8.232], [0.802, 9.751, 7.246], [2.949, 6.616, 10.563], [0.252, 5.694, 8.728], [4.373, 0.968, 5.668], [9.897, 6.681, 7.727], [2.63, 5.498, 5.784], [7.488, 5.461, 9.622], [3.447, 0.871, 8.67], [9.582, 7.529, 16.404], [0.57, 9.967, 9.879], [1.025, 5.737, 15.296], [9.013, 9.798, 11.618], [7.42, 2.819, 6.488], [1.883, 1.278, 8.486], [5.582, 4.559, 12.837], [0.444, 3.66, 5.678], [4.423, 2.023, 8.105], [1.805, 4.212, 6.41], [0.62, 0.262, 8.486], [9.316, 6.366, 14.022], [3.784, 10.035, 7.808], [9.432, 7.019, 6.187], [6.34, 7.835, 6.654], [6.265, 10.168, 11.592], [9.861, 4.539, 9.498], [6.796, 6.924, 9.574], [1.732, 6.32, 12.799], [8.34, 2.939, 5.08], [7.462, 1.465, 7.421], [0.16, 2.931, 13.981], [3.935, 0.549, 10.21], [4.733, 3.613, 11.833], [8.442, 4.219, 10.171], [4.044, 0.153, 14.451], [3.541, 6.37, 6.833], [8.438, 3.956, 7.164], [7.65, 10.416, 9.49], [2.795, 9.296, 5.51], [2.121, 6.612, 14.386], [5.598, 9.187, 6.09], [5.316, 4.179, 16.594], [0.24, 7.899, 5.644], [0.184, 9.825, 11.439], [7.677, 3.0, 21.902], [8.294, 8.076, 19.036], [2.025, 6.513, 19.844], [6.88, 1.839, 16.725], [7.677, 10.002, 21.902], [3.838, 1.247, 22.399], [1.233, 1.132, 19.334], [1.173, 6.496, 23.494], [7.721, 1.249, 23.859], [10.205, 6.498, 22.1], [10.204, 2.998, 22.102], [7.498, 2.745, 19.882], [2.468, 4.746, 23.87], [1.174, 2.996, 23.495], [1.034, 4.722, 20.121], [3.656, 8.279, 20.29], [6.399, 1.045, 19.524], [7.72, 4.748, 23.857], [6.428, 2.995, 23.489], [1.648, 9.135, 17.619], [9.091, 4.747, 22.386], [2.135, 3.021, 19.762], [4.586, 5.118, 18.41], [10.208, 8.366, 18.499], [0.027, 1.246, 23.915], [5.509, 6.978, 17.94], [6.86, 9.249, 17.026], [5.281, 1.245, 23.92], [3.417, 3.25, 12.693], [7.733, 3.507, 14.617], [1.174, 9.995, 23.495], [0.026, 4.747, 23.916], [2.427, 6.5, 21.913], [7.075, 5.971, 15.583], [9.807, 4.784, 18.721], [0.985, 8.44, 20.053], [6.689, 0.19, 15.684], [10.203, 9.996, 22.103], [7.952, 5.492, 17.994], [3.547, 1.282, 20.221], [4.952, 9.996, 22.107], [6.427, 6.495, 23.488], [2.468, 1.25, 23.871], [5.28, 8.245, 23.92], [7.336, 7.218, 17.172], [9.091, 1.247, 22.387], [0.141, 1.551, 16.284], [2.426, 3.001, 21.911], [7.678, 6.5, 21.902], [7.375, 3.964, 16.594], [3.639, 4.958, 20.241], [2.468, 8.248, 23.868], [3.84, 8.246, 22.397], [9.64, 10.119, 17.647], [0.725, 3.407, 15.909], [5.28, 4.746, 23.92], [7.72, 8.248, 23.856], [8.251, 0.235, 14.526], [2.551, 9.928, 19.646], [10.019, 1.432, 18.336], [0.026, 8.245, 23.916], [4.952, 2.996, 22.107], [0.354, 6.475, 18.489], [6.428, 9.995, 23.489], [9.091, 8.246, 22.386], [5.018, 1.378, 14.933], [9.063, 1.388, 20.17], [9.593, 4.753, 16.288], [4.952, 6.495, 22.105], [3.838, 4.746, 22.398], [2.426, 10.002, 21.912], [4.112, 9.9, 18.246], [4.794, 1.735, 17.943], [8.773, 2.011, 13.123], [0.367, 9.815, 15.558], [8.4, 4.182, 11.792], [1.99, 8.106, 14.993], [3.299, 3.433, 18.218], [2.535, 3.153, 15.25], [3.577, 6.074, 14.786], [8.618, 3.009, 18.118], [2.48, 0.383, 14.796], [7.573, 5.296, 13.529], [3.009, 6.444, 18.073], [6.256, 9.319, 19.653], [4.321, 4.136, 14.702], [5.519, 2.177, 11.572], [3.522, 8.226, 16.849], [1.943, 1.946, 13.397], [8.79, 4.449, 20.333], [5.994, 3.739, 19.022], [0.647, 3.319, 18.074]]}, "structure_after_r2SCAN": {"cell_angstrom": [10.5, 10.5, 29.0], "elements": "O O O O O O Si O Si Si Si O O O O O Si Si Si O O O O O O Si Si Si O O O Si O O O O Si O O O O Si O O O O Si Si O O Si Si O O Si O O O O O Si Si Si Si O O O Si O O O Si O O Hf O O Hf O Hf O O O Hf O Hf O O O O Hf O Hf Hf Hf Hf O O O O O O Hf O O O Hf O Hf O O O O Hf O O Hf Hf O O O Hf O O Hf O Hf O O O Hf Hf O O O Hf Hf O O O O Hf O O Pm Pm Pm O O O O O O O Lu O Pm Lu O Lu Lu O O O", "tags": "10111001101101000101001001100010000101111001000010001111001111100101010121112212222122111221211121121122211112112222121221122112211122122111222111111111111111111111", "positions_angstrom": [[8.004, 2.631, 9.75], [5.072, 6.774, 6.378], [5.274, 6.64, 9.965], [4.691, 9.306, 15.002], [0.591, 6.616, 10.007], [7.881, 7.636, 6.04], [1.552, 8.604, 6.383], [7.464, 7.881, 10.632], [4.016, 5.682, 9.72], [4.148, 9.952, 6.215], [7.57, 9.484, 10.818], [1.014, 8.432, 11.779], [2.979, 3.093, 6.285], [3.966, 0.196, 12.694], [3.766, 5.393, 8.107], [9.77, 1.144, 8.472], [4.413, 2.364, 6.516], [9.815, 6.104, 15.28], [8.202, 1.289, 8.876], [4.313, 4.199, 10.285], [1.189, 4.68, 7.867], [5.832, 3.13, 6.208], [0.424, 0.528, 12.318], [2.469, 7.542, 7.247], [9.342, 5.638, 5.319], [1.545, 6.955, 11.289], [4.927, 0.571, 11.448], [9.357, 4.074, 5.766], [6.7, 7.83, 8.232], [0.802, 9.751, 7.246], [2.936, 6.557, 10.537], [0.252, 5.694, 8.728], [4.373, 0.968, 5.668], [9.897, 6.681, 7.727], [2.63, 5.498, 5.784], [7.476, 5.422, 9.537], [3.447, 0.871, 8.67], [9.462, 7.456, 16.172], [0.559, 9.914, 9.84], [0.919, 5.637, 15.163], [8.994, 9.672, 11.567], [7.42, 2.819, 6.488], [1.883, 1.278, 8.486], [5.481, 4.475, 12.699], [0.444, 3.66, 5.678], [4.423, 2.023, 8.105], [1.805, 4.212, 6.41], [0.62, 0.262, 8.486], [9.252, 6.279, 13.807], [3.784, 10.035, 7.808], [9.432, 7.019, 6.187], [6.34, 7.835, 6.654], [6.214, 10.056, 11.523], [9.867, 4.531, 9.483], [6.786, 6.882, 9.549], [1.662, 6.207, 12.715], [8.34, 2.939, 5.08], [7.462, 1.465, 7.421], [0.052, 2.928, 13.748], [3.907, 0.504, 10.181], [4.695, 3.496, 11.693], [8.434, 4.203, 10.124], [3.906, 0.053, 14.353], [3.541, 6.37, 6.833], [8.438, 3.956, 7.164], [7.657, 10.413, 9.488], [2.795, 9.296, 5.51], [2.061, 6.48, 14.296], [5.598, 9.187, 6.09], [5.208, 4.081, 16.375], [0.24, 7.899, 5.644], [0.144, 9.751, 11.393], [7.44, 2.818, 21.578], [8.104, 7.988, 18.852], [1.83, 6.383, 19.537], [6.731, 1.722, 16.563], [7.44, 9.819, 21.579], [3.601, 1.064, 22.076], [1.052, 0.981, 19.03], [0.936, 6.313, 23.171], [7.484, 1.066, 23.536], [9.968, 6.315, 21.777], [9.967, 2.815, 21.779], [7.329, 2.586, 19.578], [2.231, 4.564, 23.547], [0.936, 2.813, 23.171], [0.84, 4.574, 19.82], [3.447, 8.096, 19.946], [6.214, 0.897, 19.278], [7.483, 4.565, 23.534], [6.191, 2.812, 23.165], [1.572, 9.037, 17.409], [8.854, 4.564, 22.063], [1.971, 2.884, 19.447], [4.408, 4.96, 18.146], [9.992, 8.242, 18.281], [-0.21, 1.063, 23.592], [5.324, 6.877, 17.68], [6.733, 9.154, 16.861], [5.044, 1.062, 23.597], [3.35, 3.092, 12.47], [7.591, 3.419, 14.418], [0.937, 9.812, 23.172], [-0.211, 4.564, 23.593], [2.19, 6.317, 21.59], [6.939, 5.925, 15.356], [9.656, 4.648, 18.47], [0.803, 8.304, 19.779], [6.549, 0.091, 15.512], [9.966, 9.813, 21.78], [7.781, 5.391, 17.765], [3.359, 1.15, 19.893], [4.714, 9.813, 21.784], [6.19, 6.312, 23.165], [2.231, 1.067, 23.548], [5.043, 8.062, 23.596], [7.168, 7.113, 16.964], [8.854, 1.064, 22.064], [0.007, 1.429, 15.963], [2.189, 2.818, 21.588], [7.441, 6.317, 21.578], [7.24, 3.849, 16.39], [3.418, 4.762, 19.932], [2.231, 8.066, 23.545], [3.603, 8.063, 22.074], [9.539, 9.972, 17.343], [0.584, 3.32, 15.692], [5.043, 4.563, 23.596], [7.483, 8.065, 23.533], [8.002, 0.222, 14.254], [2.378, 9.796, 19.34], [9.859, 1.294, 18.035], [-0.211, 8.062, 23.593], [4.714, 2.813, 21.784], [0.155, 6.364, 18.222], [6.191, 9.812, 23.166], [8.854, 8.063, 22.063], [4.788, 1.307, 14.923], [8.878, 1.21, 19.831], [9.444, 4.667, 16.058], [4.715, 6.312, 21.782], [3.601, 4.563, 22.075], [2.189, 9.819, 21.589], [4.041, 9.806, 17.994], [4.67, 1.606, 17.765], [8.696, 1.991, 13.041], [0.408, 9.668, 15.474], [8.359, 4.125, 11.721], [1.97, 7.982, 14.861], [3.153, 3.27, 17.898], [2.389, 3.051, 15.028], [3.5, 5.9, 14.667], [8.49, 2.904, 17.828], [2.33, 0.24, 14.625], [7.452, 5.267, 13.381], [2.829, 6.266, 17.782], [6.062, 9.214, 19.377], [4.219, 3.949, 14.535], [5.542, 2.084, 11.484], [3.496, 8.073, 16.681], [1.833, 1.875, 13.251], [8.585, 4.287, 20.03], [5.812, 3.586, 18.773], [0.498, 3.171, 17.805]]}, "notes_on_the_results": {"known_limit": "Where our DFT code holds a lanthanide's 4f shell in the core, it uses pslibrary's PAW files with an added f projector. That projector was set by agreement with VASP, so a repeat in VASP isn't wholly independent. "}, "run_times": ["melt and quench of 2 cells with the learned potential PET-MAD, 64 runs (164 atoms): 2,799 to 5,466 s each on 4 vCPUs (AMD EPYC, Intel Xeon).", "r²SCAN relaxation in our DFT code, 128 runs (164 atoms): 192 to 1,588 s each on 16 vCPUs (AMD EPYC, Intel Xeon).", "HSE06 single point in our DFT code, 4 runs (164 atoms): 889 to 1,066 s each on 16 vCPUs (Intel Xeon)."]}